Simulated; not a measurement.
{"formula": "ZrSe2", "space_group": "R-3m", "property": "surface energy and band edges", "of": {"face": "(0 0 0 1)", "termination": "Se, with Zr at 1.57 Å beneath it as cut"}, "method": {"name": "r²SCAN+rVV10 on a slab, with HSE06 for the band edges that are marked so", "program": "our DFT code", "known_error": "In our tests on ten faces, ionisation energies were on average 0.4 eV off in HSE06 and 0.8 in r²SCAN, and up to 1.1 and 1.7 too low (MgO), and seven faces' affinities 0.3 and 0.4 eV off on average, and up to 0.9 and 1.2; the surface energy is untested."}, "notes": ["Layers, chains or molecules can stay where the learned potential left them, with forces under the limit, so the outer atoms' moves are unsure.", "The cut breaks no bond between nearest neighbours.", "The slab is bare and stoichiometric. A learned potential (PET-OMat) chose its cut and starting positions, from which r²SCAN+rVV10 relaxed it, with its middle held. A reconstruction may have been missed."], "caution": "The crystal's structure or ground state is in some doubt; see the notes after the results.", "structure": {"cell": {"a": 3.792, "c": 19.047}, "sites": [["Zr", "3a", 0, 0, 0], ["Se", "6c", 0, 0, 0.2511]], "relaxed_in": "r²SCAN+rVV10", "starting_structure": "a calculated one from the Alexandria database", "slab": {"atoms": 9, "thickness_A": 19.0, "surface_cell": {"a": 3.79, "b": 3.79, "gamma": 120.0}}}, "values": {"surface_energy_J_per_m2": 0.14, "cleavage_energy_meV_per_A2": 17.8, "ionisation_energy_eV": 5.93, "electron_affinity_eV": 5.39, "ionisation_energy_hse06_eV": 6.12, "electron_affinity_hse06_eV": 5.23, "gap_at_face_eV": 0.55, "tensile_surface_stress_averaged_over_directions_N_per_m": -0.1, "outer_atoms_move_out_from_slab_middle_A": {"Se": 0.0}}, "measured": ["Measured on ZrSe2 (P-3m1): electron affinity 5.02 eV ((001) face, photoemission threshold minus known band gap).", "Measured on ZrSe2 (P-3m1): ionisation energy 6.12 eV (single crystal, (001) face, photoemission)."], "ground_state": {"method": "r²SCAN+rVV10", "program": "our DFT code", "energy_above_hull_meV_per_atom": 10, "magnetic_order": "none"}, "repeats": [{"of": "a slab", "report": ["VASP repeated this slab, with its atoms where our DFT code left them. Its figures, with our DFT code's in brackets, are: surface energy 0.14 J/m² (0.14 J/m²); surface stress -0.1 N/m (-0.1 N/m); ionisation energy 5.93 eV (5.93 eV); electron affinity 5.38 eV (5.39 eV); ionisation energy in HSE06 6.13 eV (6.12 eV); electron affinity in HSE06 5.23 eV (5.23 eV)."]}], "notes_on_the_results": {"notes": ["The remaining notes are on the crystal's structure and ground state.", "The crystal lies 10 meV per atom above another structure of this formula, one from the Materials Project in space group P-3m1.", "At its size, the gap in r²SCAN+rVV10 is typically 20 to 40% too narrow, by our tests, and can be under half the real one."]}, "run_times": {"this_property": ["The learned potential PET-OMat, first guess at the structure, which DFT may not use (3 atoms): 10 s on 4 vCPUs (Intel Xeon).", "The learned potential PET-OMat, screening and relaxations of candidate slabs (at most 128 atoms, 12 faces): 46 s on 16 vCPUs (AMD EPYC).", "Our DFT code, r²SCAN+rVV10 relaxation in a fixed cell, 2 runs (36 k-points, cell with vacuum): 9 s (6 atoms, 3 steps) and 9 s (9 atoms, 2 steps) on 4 vCPUs (AMD EPYC).", "Our DFT code, r²SCAN+rVV10 single point, 4 runs: from 4 s (6 atoms, 25 k-points, cell with vacuum) to 9 s (9 atoms, 64 k-points, cell with vacuum) on 4 vCPUs (AMD EPYC), summing to 28 s.", "Our DFT code, r²SCAN+rVV10 single point with band energies, 3 runs: from 5 s (3 atoms, 196 k-points, bands at 1 k-point) to 13 s (9 atoms, 64 k-points, bands at 16 k-points, cell with vacuum) on 4 vCPUs (AMD EPYC), summing to 23 s.", "Our DFT code, HSE06 single point with band energies (3 atoms, 196 k-points, bands at 2 k-points): 9 s on 16 vCPUs (AMD EPYC).", "Our DFT code, HSE06 single point (6 atoms, 25 k-points, cell with vacuum): 10 s on 16 vCPUs (AMD EPYC).", "Together these used 23 vCPU-minutes."]}}